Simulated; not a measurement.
{"formula": "C14H12Ag2N8S2", "space_group": "Aea2", "property": "band gap under pressure", "method": {"name": "r²SCAN+rVV10, from cells of slightly less and more volume with the shape and atoms relaxed, at 0 K", "program": "dft", "known_error": "In our tests of r²SCAN on nine mostly stiff crystals without moments, the gap's dE/d ln V was on average 1.0 eV from the measured one and its dE/dP 7 meV per GPa, though a soft crystal's error per GPa can be many times that."}, "notes": ["The remaining notes are on the crystal's structure and ground state.", "r²SCAN+rVV10 puts Cu's and Ag's filled d levels too high, so such a compound's gap is typically 0.6 to 1.1 eV too narrow, and can close."], "caution": "Some of these results are doubtful; see the notes after them.", "structure": {"cell": {"a": 12.312, "b": 21.128, "c": 6.595}, "sites": [["Ag", "8b", 0.2194, 0.2375, -0.0183], ["C", "8b", 0.0303, 0.2167, 0.3424], ["C", "8b", 0.0992, 0.4238, 0.6109], ["C", "8b", 0.1241, 0.3623, 0.553], ["C", "8b", 0.1347, 0.496, 0.1491], ["C", "8b", 0.1598, 0.059, 0.7381], ["C", "8b", 0.1953, 0.3853, 0.078], ["C", "8b", 0.2208, 0.4485, 0.1238], ["N", "8b", 0.0396, 0.4782, 0.0889], ["N", "8b", 0.0504, 0.2548, 0.8632], ["N", "8b", 0.1759, 0.4669, 0.6461], ["N", "8b", 0.2277, 0.3428, 0.5415], ["H", "8b", 0.0153, 0.4383, 0.631], ["H", "8b", 0.0614, 0.3282, 0.5173], ["H", "8b", 0.1096, 0.0952, 0.6666], ["H", "8b", 0.1115, 0.3696, 0.0712], ["H", "8b", 0.1421, 0.059, 0.9008], ["H", "8b", 0.2457, 0.0695, 0.7204], ["S", "8b", 0.1403, 0.1741, 0.3028]], "relaxed_in": "r²SCAN+rVV10", "starting_structure": "a measured one from the Crystallography Open Database"}, "values": {"gap_slope_with_pressure_meV_per_GPa": -22.5, "gap_slope_with_log_volume_eV": 0.26, "least_direct_gap_slope_with_log_volume_eV": 0.23, "hydrostatic_bulk_modulus_GPa": 11.6}, "ground_state": {"method": "r²SCAN+rVV10", "program": "dft", "energy_above_hull_meV_per_atom": 279, "band_gap_eV": 1.65, "magnetic_order": "none"}, "notes_on_the_results": {"notes": ["With 2% less and more volume (steps of 0.02 in ln V), and the shape and atoms relaxed, the pressure changes by +0.25 and −0.21 GPa, which is a bulk modulus of 11.6 GPa. Each 1% of volume changes a by 0.06%, b by 0.48% and c by 0.46%.", "The r²SCAN+rVV10 gap changes by −7 meV when squeezed and by +3 meV when stretched, so dE/d ln V is 0.26 eV and dE/dP is −22.5 meV per GPa. The two sides differ, so that slope is rough.", "The least direct gap changes by −7 meV when squeezed and by +3 meV when stretched, so its dE/d ln V is 0.23 eV and its dE/dP is −20.1 meV per GPa. The two sides differ, so that slope is rough.", "Its elastic constants didn't settle whether the structure is mechanically stable, and these results are for it with its symmetry kept.", "A slope of under 1 eV in the volume is within the method's error, so even its sign is unsure.", "The remaining notes are on the crystal's structure and ground state.", "Its volume ends 8% smaller and its cell's c ends 6% shorter than in the measured structure from which it began."]}, "run_times": {"this_property": ["r²SCAN+rVV10 relaxation in a fixed cell, 6 runs (76 atoms, 48 k-points): from 63 s (4 steps) to 3.2 min (13 steps) on 16 vCPUs (Intel Xeon), summing to 13 min.", "r²SCAN+rVV10 single point with band energies, 3 runs (76 atoms, 12 k-points, bands at 16 k-points): 24 to 36 s each on 16 vCPUs (Intel Xeon), summing to 87 s.", "Together these used 4.0 vCPU-hours."]}}